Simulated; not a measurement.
{"formula": "C32H28Co3N6O10", "space_group": "P-1", "property": "refractive index and optical absorption", "method": {"name": "r²SCAN+rVV10 by independent particles, moved to HSE06's gap, without excitons, local fields, phonons or spin–orbit coupling", "program": "dft", "known_error": "We have no test on magnets, and in our tests on 54 other crystals with direct gaps over 1.2 eV, it missed the refractive index measured below the gap by 3% on average."}, "notes": ["The onsets share the error of HSE06's gap. In our tests on 44 magnetic insulators of 3d metals, HSE06 missed the measured gap, mostly an edge of absorption, by 0.7 eV on average, and was usually too wide.", "Coordinates of k are in the reciprocal axes of the conventional cell.", "The remaining notes are on the crystal's structure and ground state.", "Without a U, the gap in r²SCAN+rVV10 of a compound with moments on an open d shell can be several times too narrow.", "r²SCAN+rVV10 can choose the wrong magnetic order, or give one to a crystal that really has none."], "caution": "Some of these results are doubtful; see the notes after them.", "values": {"refractive_index_at_long_wavelengths": 1.73, "electronic_permittivity": 3.0, "refractive_index_at_589_nm": 1.77, "refractive_index_at_589_nm_by_polarisation": {"at 20° from c": 1.66, "at 26° from a": 1.73, "at 41° from b": 1.91}, "birefringence_at_long_wavelengths": 0.212, "birefringence_at_589_nm": 0.251, "abbe_number": 22, "onset_of_direct_absorption_at_1_per_μm_eV": 3.08, "onset_above_band_gap_eV": 0.1, "onset_of_direct_absorption_at_10_per_μm_eV": 5.68, "direct_absorption_at_589_nm_per_μm": 0, "efficiency_of_an_ideal_solar_cell_0.5_μm_thick_by_direct_absorption_percent": 2.8}, "structure": {"cell": {"a": 8.19, "b": 9.892, "c": 10.139, "alpha": 88.75, "beta": 88.26, "gamma": 69.53}, "sites": [["N", "2i", 0.143, 0.7756, 0.0306], ["N", "2i", 0.3534, 0.8978, 0.4352], ["N", "2i", 0.4784, 0.0343, 0.7076], ["H", "2i", -0.0087, 0.7125, 0.9049], ["H", "2i", 0.0327, 0.728, 0.5998], ["H", "2i", 0.0486, 0.1146, 0.4939], ["H", "2i", 0.036, 0.4797, 0.6658], ["H", "2i", 0.1418, 0.2365, 0.7751], ["H", "2i", 0.1517, 0.4477, 0.9409], ["H", "2i", 0.2356, 0.1915, 0.2507], ["H", "2i", 0.222, 0.5505, 0.5022], ["H", "2i", 0.2743, 0.2249, 0.4137], ["H", "2i", 0.2716, 0.0848, 0.995], ["H", "2i", 0.2636, 0.9078, 0.5114], ["H", "2i", 0.3075, 0.8197, 0.1586], ["H", "2i", 0.4686, 0.5598, 0.2161], ["H", "2i", 0.4815, 0.6169, 0.5578], ["Co", "1a", 0, 0, 0], ["Co", "2i", 0.3565, 0.9179, 0.8045], ["C", "2i", 0.0283, 0.9107, 0.7033], ["C", "2i", 0.053, 0.159, 0.3946], ["C", "2i", 0.0999, 0.6738, 0.9712], ["C", "2i", 0.1661, 0.4048, 0.6429], ["C", "2i", 0.1859, 0.5278, -0.0069], ["C", "2i", 0.2228, 0.2698, 0.7042], ["C", "2i", 0.235, 0.1528, 0.3523], ["C", "2i", 0.2743, 0.7335, 0.1157], ["C", "2i", 0.2722, 0.4459, 0.5508], ["C", "2i", 0.3185, 0.484, 0.0839], ["C", "2i", 0.3635, 0.5897, 0.1466], ["C", "2i", 0.3695, 0.0064, 0.3584], ["C", "2i", 0.3898, 0.1766, 0.6703], ["C", "2i", 0.4096, 0.3261, 0.1098], ["C", "2i", 0.4394, 0.3542, 0.5173], ["C", "2i", 0.4954, 0.2198, 0.5792], ["O", "2i", 0.0511, 0.0482, 0.1904], ["O", "2i", 0.1774, 0.9175, 0.6707], ["O", "2i", 0.2229, 0.0268, 0.9443], ["O", "2i", 0.3634, 0.2358, 0.0527], ["O", "2i", 0.4669, 0.7079, 0.8075]], "relaxed_in": "r²SCAN+rVV10", "starting_structure": "a measured one from the Crystallography Open Database"}, "ground_state": {"method": "r²SCAN+rVV10", "program": "dft", "energy_above_hull_meV_per_atom": 164, "magnetic_order": "ferrimagnetic", "kind_of_order_is_decided_in_this_method": false}, "notes_on_the_results": {"notes": ["Every transition is moved up by 1.78 eV, which makes the least direct gap 3.06 eV, as in HSE06. The band gap in HSE06 is 2.98 eV, and without a phonon or the flip of a spin nothing is absorbed between the two.", "The transition across r²SCAN+rVV10's least direct gap, at the zone-boundary point k = (0.5, 0, 0), is forbidden or nearly so: its Kane energy 2|p|²/m is under 0.01 eV. The first transition at that point whose mean Kane energy is 1 eV or more lies 2.71 eV higher.", "Some polarisation reaches 1 per μm at 3.06 eV, and each has done so by 4.24 eV. But they don't all reach it at once until 4.41 eV.", "Up to 10 eV, the mean ε₂, smoothed by 0.1 eV, has peaks of 0.48 at 3.6 eV, 4.0 at 6.4 eV, 4.2 at 7.2 eV and 1.4 at 9.1 eV.", "Sunlight (AM1.5G) offers 2.0 mA/cm² above the band gap of 2.98 eV, of which a film 500 nm thick on a mirror, with no reflection at its front, absorbs 1.2 by direct transitions. With only the radiative loss of a perfect absorber with that gap, a film's efficiency would be 2.8%. That is as uncertain as the absorption near the edge.", "The shift exceeds the gap that it corrects, so the strength of the absorption near the edge is uncertain. Where that absorption is strong, the index is uncertain too, even at long wavelengths. In a magnet one shift for all transitions is crude, and those within an ion's own shell, which colour many such crystals, are missing. Local fields would lower the index and the absorption most for light polarised perpendicular to its layers. In our tests on four layered semiconductors, that index less the one within the layers was 0.2 to 0.6 too high, so a large birefringence may be half the real one, and a small one many times too small or of the wrong sign.", "The remaining notes are on the crystal's structure and ground state.", "The magnetic order is undecided, since the lowest states are too close to rank with confidence.", "The gap depends on the order: in r²SCAN+rVV10 and on the same k-points, another state, with opposed spins and no net moment, has a gap that is 0.06 eV wider."]}, "run_times": {"this_property": ["HSE06 single point with band energies (79 atoms, 12 k-points, bands at 6 k-points, spin-polarised): 2.2 min on 32 vCPUs (AMD EPYC).", "r²SCAN+rVV10 single point with independent-particle optics (79 atoms, 60 k-points, 353 bands, k·p interpolation between the k-points, spin-polarised): 4.2 min on 16 vCPUs (AMD EPYC).", "r²SCAN+rVV10 single point with independent-particle optics (79 atoms, 60 k-points, 1 k-point for the optics, 109 empty bands, spin-polarised): 5.5 min on 16 vCPUs (AMD EPYC).", "Together these used 3.8 vCPU-hours."]}}